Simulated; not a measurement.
{"material": "Fm-3m SrF₂(110) on Fm-3m Cu(110)", "what": "A dielectric film's permittivity, and the inverse capacitance of its ideal interface, calculated in r²SCAN+rVV10", "check_against_measurements": "The interface capacitance from this method failed its check against measurements, so it is only an ideal, abrupt interface's and shouldn't be taken for a real device's. On six measured capacitors it did worse than guessing, being about 60 m²/F too low for two of amorphous Al₂O₃, for which sapphire stood in, and from 7 too low to 9 too high for the others. The permittivities were far better than guessing, but also missed the bars that were set beforehand: the static one through a few crystals with soft modes, and the electronic one narrowly.", "cell": {"method": "Both lattices are from r²SCAN+rVV10 in VASP, and the electrode is strained to fit the film. This is the pair's smallest fit, whose faces needn't be those that would grow. The learned potential PET-MAD, with D3's dispersion, relaxed 32 placings and chose the endings and how the two lie. r²SCAN+rVV10 in our DFT code then relaxed the stack to 0.01 eV/Å, within any symmetry that it nearly had, and with the electrode's last 3 Å held where that potential left it. The DFT runs have no spin. It wasn't searched for unstable modes, and nothing tests whether the two would react.", "film": {"bulk_lattice_lengths_A": [5.774, 5.774, 5.774], "atoms": 99, "thickness_between_outer_atoms_A": 20.5, "plane_at_the_interface_before_relaxing": "3 Sr and 6 F"}, "electrode": {"bulk_lattice_lengths_A": [3.569, 3.569, 3.569], "atoms": 64, "thickness_between_outer_atoms_A": 8.9, "plane_at_the_interface_before_relaxing": "8 Cu", "strain_in_the_plane": "−0.9% and −0.9%"}, "shortest_distance_across": "2.29 Å, from the electrode's Cu to the film's F"}, "definitions": "The permittivity is along the film's normal. For a film of thickness t, 1/C per area is t/(ε ε₀) plus this one interface's inverse capacitance, and a capacitor's other interface adds its own. t counts from where the film would begin if all its atoms had the density of its middle, and each Å by which that plane is moved into the film adds 11.29/ε m²/F. A negative value only means that the film acts thinner than t. The added oxide thickness is the same quantity in Å of SiO₂. The electrode's imperfect screening is included. A small part of that, the Fermi level's rise within its bands, was worked out from its levels outside the program. Here t counts from 1.27 Å above the electrode's highest atom. Our DFT code's own output counts t from the input's dielectric_boundary, midway between the two sides, and lacks that small part, so it prints another value.", "with_relaxed_ions": {"method": "r²SCAN+rVV10, on 4×3 k-points with 0.15 eV of Gaussian smearing. A charged sheet over the film draws in 3×10¹² electrons per cm², and the values come from a straight line through the potential's change in the film. The ions relax in its field, at 0 K, with the film free along its normal and in shear but clamped in its plane. Constant forces cancel those that the first relaxation left.", "program": "Our DFT code (PAW, 500 eV)", "known_error": "The permittivity was a median of 4% from measurements at room temperature, on 39 crystals, but four of the five measured above 30 came out 18 to 110% too high. The inverse capacitance failed its check, and in trials on about 40 stacks a thicker film, a tighter relaxation or an electrode's finer k-mesh moved it by up to 0.8 m²/F, but for one that then fell into another structure.", "errors_from_the_lines_bend_and_any_leak_alone": {"permittivity": 0.009, "inverse_capacitance_m2_per_F": 0.03}, "static_permittivity": 6.4, "inverse_interface_capacitance_m2_per_F": -1.4, "added_oxide_thickness_A": -0.5}, "with_frozen_ions": {"method": "r²SCAN+rVV10, on 4×3 k-points with 0.15 eV of Gaussian smearing. A charged sheet over the film draws in 3×10¹² electrons per cm², and the values come from a straight line through the potential's change in the film. The ions are frozen.", "program": "Our DFT code (PAW, 500 eV)", "known_error": "The permittivity was 5% too high on average, against 36 measured crystals. This inverse capacitance wasn't compared with measurements. A k-mesh twice as fine moved it by up to 0.3 m²/F on ten electrodes. VASP repeated it within 0.5 on five of the six stacks that had a value in both codes.", "errors_from_the_lines_bend_and_any_leak_alone": {"permittivity": 0.0008, "inverse_capacitance_m2_per_F": 0.02}, "electronic_permittivity": 2.18, "inverse_interface_capacitance_m2_per_F": 1.8, "added_oxide_thickness_A": 0.6}, "bulk_crystal": {"method": "The dielectric response of the film's bulk crystal in r²SCAN+rVV10, along the film's normal, at 0 K and in a fixed cell", "program": "our DFT code", "known_error": "Against measurements, the electronic value was 5% too high on average (41 crystals). The static one was a median of 5% off (43), but up to 60% too high where a mode is soft, and over three times too high in rutile.", "pressure_at_this_lattice_GPa": -0.4, "static_permittivity": 6.49, "electronic_permittivity": 2.18}, "structure": {"about": "As relaxed above. The first 99 atoms are the film's.", "cell_in_the_plane_A": [[4.083, 5.774], [-8.165, 5.774]], "symbols": "Sr F F Sr F F Sr F F Sr F F Sr F F Sr F F Sr F F Sr F F Sr F F Sr F F Sr F F Sr F F Sr F F Sr F F Sr F F Sr F F Sr F F Sr F F Sr F F Sr F F Sr F F Sr F F Sr F F Sr F F Sr F F Sr F F Sr F F Sr F F Sr F F Sr F F Sr F F Sr F F Sr F F Cu Cu Cu Cu Cu Cu Cu Cu Cu Cu Cu Cu Cu Cu Cu Cu Cu Cu Cu Cu Cu Cu Cu Cu Cu Cu Cu Cu Cu Cu Cu Cu Cu Cu Cu Cu Cu Cu Cu Cu Cu Cu Cu Cu Cu Cu Cu Cu Cu Cu Cu Cu Cu Cu Cu Cu Cu Cu Cu Cu Cu Cu Cu Cu", "positions_A": "-4.08 5.78 37.34; -2.04 7.14 37.47; -6.13 4.41 37.47; -2.04 8.66 35.52; -4.08 10.10 35.43; -4.08 7.22 35.43; -4.08 5.78 33.39; -2.04 7.22 33.43; -2.04 10.11 33.43; -2.04 8.66 31.39; -4.08 10.10 31.38; -4.08 7.22 31.37; -4.08 5.78 29.34; -2.04 7.22 29.35; -6.13 4.33 29.35; -2.04 8.66 27.31; -4.08 10.10 27.31; -4.08 7.22 27.31; -4.08 5.78 25.28; -2.05 7.22 25.27; -2.04 10.11 25.27; -2.04 8.66 23.22; -4.08 10.10 23.26; -4.08 7.22 23.24; -4.08 5.78 21.21; -2.03 7.23 21.18; -2.05 10.10 21.18; -2.04 8.66 19.06; -4.09 10.09 19.19; -4.03 7.23 19.19; -4.08 5.78 17.23; -2.02 7.16 16.99; -6.15 4.39 16.99; -4.08 11.55 37.34; -6.13 7.14 37.47; 2.04 4.41 37.47; 2.04 2.89 35.52; 0.00 4.33 35.43; 0.00 1.45 35.43; 4.08 5.78 33.39; -6.13 7.22 33.43; 2.04 4.33 33.43; 2.04 2.89 31.39; 0.00 4.33 31.38; 0.00 1.45 31.38; 0.00 0.00 29.34; -6.13 7.22 29.35; 2.04 4.33 29.35; 2.04 2.89 27.31; 0.00 4.33 27.31; 0.00 1.45 27.31; 0.00 0.00 25.28; -6.12 7.22 25.28; 2.04 4.33 25.28; 2.04 2.89 23.24; 0.00 4.33 23.25; 0.00 1.45 23.25; 4.08 5.77 21.24; -6.12 7.21 21.20; 2.05 4.33 21.22; -6.12 8.63 19.15; 0.06 4.33 19.23; -0.06 1.45 19.23; 4.05 5.78 17.29; -6.14 7.07 17.35; 2.04 4.31 17.05; 0.00 5.78 37.34; 2.04 7.14 37.47; -2.04 4.41 37.47; -2.04 2.89 35.52; -4.08 4.33 35.43; 0.00 7.22 35.43; 0.00 5.78 33.39; -2.04 1.45 33.43; -2.04 4.33 33.43; -2.04 2.89 31.39; -4.08 4.33 31.37; 0.00 7.22 31.38; 0.00 5.78 29.34; -2.04 1.44 29.35; -2.04 4.33 29.35; -2.04 2.89 27.31; -4.08 4.33 27.31; 0.00 7.22 27.31; 0.00 5.78 25.28; -2.04 1.44 25.28; -2.04 4.33 25.28; -2.04 2.89 23.24; -4.09 4.33 23.24; -0.01 7.22 23.26; 0.00 5.78 21.24; 2.03 7.22 21.22; -2.04 4.34 21.20; -2.05 2.92 19.15; -4.14 4.33 19.19; 0.00 7.24 19.19; 0.02 5.78 17.29; -2.05 1.47 17.05; -2.03 4.48 17.35; 0.00 7.22 6.00; 0.00 5.05 7.15; 0.00 7.22 8.45; 0.00 5.06 9.68; 0.00 7.23 10.98; -0.01 5.05 12.14; 0.02 7.22 13.52; -0.03 5.04 14.50; -2.04 4.33 6.00; -2.04 2.17 7.15; -2.04 4.33 8.45; -2.04 2.17 9.71; -2.05 4.32 10.98; -2.03 2.17 12.28; -2.08 4.31 13.56; -2.02 2.13 14.86; -2.04 8.66 6.00; -2.04 6.50 7.15; -2.04 8.66 8.45; -2.04 6.49 9.72; -2.04 8.66 10.97; -2.05 6.48 12.27; -2.04 8.66 13.47; -2.00 6.58 14.77; -4.08 5.78 6.00; -4.08 3.61 7.15; -4.08 5.78 8.45; -4.09 3.62 9.70; -4.08 5.78 11.00; -4.09 3.62 12.21; -4.08 5.78 13.62; -4.10 3.55 14.66; -4.08 10.11 6.00; -4.08 7.94 7.15; -4.08 10.11 8.45; -4.08 7.94 9.70; -4.09 10.09 10.98; -4.08 7.93 12.21; -4.11 10.10 13.52; -4.07 8.00 14.66; -6.13 7.22 6.00; -6.13 5.05 7.15; -6.13 7.22 8.45; -6.13 5.06 9.72; -6.12 7.23 10.98; -6.12 5.07 12.27; -6.09 7.24 13.56; -6.17 4.97 14.77; 2.04 5.78 6.00; 2.04 3.61 7.15; 2.04 5.78 8.45; 2.04 3.61 9.71; 2.04 5.78 10.97; 2.03 3.61 12.28; 2.04 5.78 13.51; 2.02 3.65 14.86; 0.00 2.89 6.00; 0.00 0.72 7.15; 0.00 2.89 8.45; 0.00 0.72 9.68; 0.00 2.89 10.96; 0.01 0.73 12.14; 0.00 2.89 13.51; 0.03 0.74 14.50"}, "run_times": ["structure search with the learned potential PET-MAD and D3 (163 atoms): 267 s on 16 vCPUs (AMD EPYC).", "r²SCAN+rVV10 relaxation of the stack in our DFT code (163 atoms): 661 s on 16 vCPUs (AMD EPYC).", "r²SCAN+rVV10 gating of the stack with frozen ions in our DFT code (163 atoms): 942 s on 16 vCPUs (AMD EPYC).", "r²SCAN+rVV10 gating of the stack with relaxed ions in our DFT code (163 atoms): 1,504 s on 32 vCPUs (AMD EPYC).", "r²SCAN+rVV10 dielectric response of the bulk crystal in our DFT code (3 atoms): 11 s on 16 vCPUs (AMD EPYC)."]}